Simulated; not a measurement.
{"series": "Cr on Bi's site in different crystals", "what_changes": "the host, in order of its band gap", "about": "These values are gathered from the members' own records, and the series may have further members that aren't given here. A pair of members is compared in the methods that have both. The methods disagree on it if two put it in opposite orders, each by more than any stated margin, and it's otherwise too close to tell if one is within that margin. Signs are counted likewise. A percentage is null where the mean size is within the margin. Agreement between methods doesn't show that they're right.", "quantities": [{"quantity": "the acceptor level, at which it turns negative, in eV above the valence-band top", "methods_and_checks": ["Each member is one guest atom in a supercell at one k-point, corrected for the cell's size, and usually by a larger cell in r²SCAN, which in narrow gaps has four. With VASP its structures were searched for in PBEsol and relaxed in r²SCAN, with rVV10 where that is named. The hybrids HSE06 and DD-RSH-CAM, in our DFT code, start mainly from those and from each other's, and r²SCAN's levels are set against HSE06's band edges, so the three aren't independent. Spin–orbit coupling is left out. Where an element has several sites, members may be on different ones. A value that isn't settled is left out, and the members' own records have further doubts. On 104 measured levels r²SCAN was 14% of the gap off on average, which passed our mark. It missed on 3d metals on a site and in Ge. On 105 measured levels HSE06 was 13% of the gap off on average, which passed our mark. It missed on 3d metals on a site, on interstitials and in Ge. On 98 measured levels DD-RSH-CAM was 16% of the gap off on average, which passed our mark. It missed on 3d metals on a site, on interstitials, in Ge, on single acceptors, on interstitial hydrogen and on 3d metals. The tests of the method as it's run here weren't blind: the calculation, and our rules for which values count, were refined after results on those cases had been seen, though nothing was fitted to them. In earlier blind tests against measurement, all three passed our mark on hydrogen and missed it on single donors, and r²SCAN passed it on 3d metals and missed it on single acceptors. A level in the gap is never negative, so the tally of signs says nothing here."], "members": [{"member": "Bi2Se3 (R-3m)", "note": "None was found in HSE06. None is counted, though there may be one, in r²SCAN+rVV10.", "DD-RSH-CAM": 0.49}, {"member": "Bi2Te3 (R-3m)", "r²SCAN+rVV10": 0.81, "HSE06": 0.6, "DD-RSH-CAM": 0.15}, {"member": "SrBi2Ta2O9 (Cmc2_1)", "note": "It isn't settled in DD-RSH-CAM.", "r²SCAN": 3.13, "HSE06": 2.93}]}, {"quantity": "formation energy from the elements at 0 K, with the Fermi level in mid-gap, in eV", "methods_and_checks": ["The guest comes from its element at 0 K, and any atom that it replaces returns to its own, so no compound limits their chemical potentials. The Fermi level is in the middle of HSE06's gap, and each method has its own lowest charge there. The elements have r²SCAN's structures and magnetic orders in each method, but for weak moments and moves worth under 0.05 eV, and any change that r²SCAN found in a larger supercell is added in each. Unless it's noted otherwise, the r²SCAN and rev-vdW-DF2 values are VASP's, shifted by our DFT code's difference from it on single points in r²SCAN. The HSE06 value comes from the same code and supercells as its levels, with no dispersion forces. The rev-vdW-DF2 value comes from single points in VASP on r²SCAN's structures and spins, at each charge within 0.5 eV of the lowest in r²SCAN. HSE06's and rev-vdW-DF2's formation energies haven't been checked against measurements."], "members": [{"member": "Bi2Se3 (R-3m)", "note": "HSE06's value rests on elemental Cr, and a hybrid is poorly suited to a magnetic metal.", "r²SCAN+rVV10": -0.44, "HSE06": -0.81, "rev-vdW-DF2": 0.08}, {"member": "Bi2Te3 (R-3m)", "note": "HSE06's value rests on elemental Cr, and a hybrid is poorly suited to a magnetic metal.", "r²SCAN+rVV10": 0.01, "HSE06": -0.33, "rev-vdW-DF2": 0.6}, {"member": "SrBi2Ta2O9 (Cmc2_1)", "note": "The charge in mid-gap is 0 in r²SCAN, 0 in HSE06, +3 in rev-vdW-DF2. HSE06's value rests on elemental Cr, and a hybrid is poorly suited to a magnetic metal.", "r²SCAN": -1.07, "HSE06": -1.52, "rev-vdW-DF2": -1.11}], "agreement": {"margin": 0.1, "all methods": {"on_each_member's_sign": {"agree": 1, "disagree": 1, "too_close_to_tell": 1}, "on_each_pair's_order": {"agree": 3, "disagree": 0}}, "rev-vdW-DF2 against HSE06": {"on_each_member's_sign": {"agree": 1, "disagree": 1, "too_close_to_tell": 1}, "on_each_pair's_order": {"agree": 3, "disagree": 0}, "mean_difference": 0.743, "mean_absolute_difference_as_percent_of_the_mean_size": 83.8, "mean_absolute_difference_in_changes_between_members_as_percent_of_their_mean_size": 43.7}, "r²SCAN+rVV10 against HSE06": {"on_each_member's_sign": {"agree": 1, "disagree": 0, "too_close_to_tell": 1}, "on_each_pair's_order": {"agree": 1, "disagree": 0}, "mean_difference": 0.355, "mean_absolute_difference_as_percent_of_the_mean_size": 62.3, "mean_absolute_difference_in_changes_between_members_as_percent_of_their_mean_size": 6.3}}}]}